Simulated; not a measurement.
{"formula": "Co3RhAs4", "space_group": "Pm", "property": "magnetocrystalline anisotropy and orbital moments", "method": {"name": "r²SCAN with spin–orbit coupling, in the projected form, by second variation, summed by tetrahedra, without the spins' canting", "program": "dft", "known_error": "On 20 ferromagnetic metals in our tests, given their measured structures and orders, it had the measured easy direction for 16 and the anisotropy constant within a factor of two for 10, but another order can reverse its sign. r²SCAN has no unique form for spins that can tilt. On 60 random magnets with small cells, in the DFT code but with smearing, older PAW data and coarser k-meshes, the spin–orbit part in its multicollinear form, which we trust less, differed from the projected form's by a median of 21%, and had the other sign for 6."}, "notes": ["The anisotropy is for 0 K, and includes the dipolar energy. We haven't tested the orbital moments against measurements.", "An element's sites are numbered as they come in the structure.", "The remaining notes are on the crystal's structure and ground state.", "r²SCAN puts the magnetic metals Cr, Fe and Co too low in energy beside many of their compounds, so one that has been made can seem unstable, most of all where that element is among its competing phases.", "r²SCAN can give a metal moments that are too large, or that the real one lacks, and can choose the wrong order."], "caution": "Some of these results are doubtful; see the notes after them.", "values": {"anisotropy_constant_MJ_per_m3": 0.02, "anisotropy_energy_meV_per_magnetic_atom": 0.0069, "easy_axis": "b", "hard_axis": "[0.53 0 1]", "direction_is_clear_of_the_k_point_error": false, "spin_magnetisation_T": 0.15, "orbital_moments_μB": {"spins along b": {"Co1": 0.007, "Co2": 0.016, "Co3": 0.018, "Rh": -0.006}, "spins along [1 0 −0.42]": {"Co1": 0.005, "Co2": 0.021, "Co3": 0.027, "Rh": -0.005}}}, "structure": {"cell": {"a": 5.329, "b": 3.501, "c": 5.95, "beta": 90.15}, "sites": [["Co", "1a", 0, 0, 0], ["Co", "1a", 0.4965, 0, 0.9156], ["Co", "1b", 0.4958, 0.5, 0.5115], ["Rh", "1b", 0.9955, 0.5, 0.4088], ["As", "1a", 0.3117, 0, 0.2885], ["As", "1a", 0.7846, 0, 0.6325], ["As", "1b", 0.2059, 0.5, 0.8004], ["As", "1b", 0.6952, 0.5, 0.1117]], "relaxed_in": "r²SCAN", "starting_structure": "a calculated one from the Open Quantum Materials Database"}, "ground_state": {"method": "r²SCAN", "program": "dft", "energy_above_hull_meV_per_atom": 56, "magnetic_order": "ferromagnetic"}, "notes_on_the_results": {"notes": ["Spin–orbit coupling is added to the collinear state by second variation. In r²SCAN the spin moments within atomic spheres are Co1 0.32, Co2 0.56, Co3 0.65 μB. The magnetic atoms are taken to be those of Co2 and Co3.", "The easiest direction comes out as b. Spins along [1 0 −0.42] cost 0.0069 meV per magnetic atom more, and along [0.53 0 1], the hardest, 0.0113. The barrier between the first two is K = 0.0198 MJ/m³, to within about 0.0311 from the k-points and how they are summed. K is too near its error, so which direction is easier isn't settled.", "In meV per magnetic atom, the energy along [1 0 −0.42] less that along b is made of +0.0073 from spin–orbit coupling in second variation with smearing, −0.0007 from removing the smearing and +0.0002 from the dipolar fields between the atoms (without a sample's shape). Half the change in each element's spin–orbit energy is Co −0.0122, Rh +0.0071, As +0.0110. That splits what two elements cause together equally between them, and would add up to the first part if second order were exact.", "Orbital moments are means over a site's atoms, projected on orthogonalised (Löwdin) atomic orbitals, in second variation, and positive where parallel to the atom's spin.", "The anisotropy field 2|K|/M would be 0.339 T and the hardness 1.07, but no field, magnetic hardness or energy product is given as a value, since K's sign isn't settled.", "The dipolar part is summed over the spin density of the run without spin–orbit coupling. It leaves out each atom's field on itself, taking an atom to be all the points that lie nearest to it. With touching spheres as the atoms, it would be +0.0003 meV per magnetic atom, in place of +0.0002.", "In its projected form, r²SCAN sees the spin density only along the direction that is being tested, so a tilt of the spins away from that direction has no exchange field. Symmetry lets the spins cant when they lie along some of these directions. The projected form leaves out the energy of that canting, which can exceed the whole anisotropy, and reverse its sign.", "The finest k-mesh has 9,720 points. The directions' energies are summed on it by tetrahedra, which have no smearing but converge more slowly with the k-mesh. The density, the spin and orbital moments and the elements' shares have a Gaussian smearing of 0.1 eV. The PAW data and the cutoff, of 561 eV, are the defaults of the DFT code."]}, "run_times": {"this_property": ["r²SCAN single point (8 atoms, 360 k-points, spin-polarised): 41 s on 8 vCPUs (Intel Xeon).", "NumPy and SciPy, dipolar sum over the spin density: 3 s on 8 vCPUs (Intel Xeon).", "r²SCAN single point with force-theorem magnetic anisotropy, continued from the converged state, 2 runs (8 atoms, 360 k-points, spin-polarised): 6.1 min (2,880-point k-mesh for the non-self-consistent bands) and 17 min (9,720-point k-mesh for the non-self-consistent bands) on 8 vCPUs (Intel Xeon).", "Together these used 3.2 vCPU-hours."]}}